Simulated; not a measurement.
{"material": "amorphous Si₅₄B₄₆ at 2.244 g/cm³", "family": "covalent amorphous films", "design": {"base": "B", "second": "Si", "second_percent": 54, "third": null, "third_percent": 0, "fourth": null, "fourth_percent": 0, "packing": 95}, "nominal_atomic_percent": {"B": 46.0, "Si": 54.0}, "method": "One cell of this glass, which learned potentials quenched from the melt and DFT then relaxed. One cell's values scatter about the glass's. Springs hindered gas molecules from forming while it was hot, and where there is Si they also hinder any O from bonding to C or H. The density is an input. So fast a quench leaves far more dangling bonds than a real film has, and the composition may really crystallise or unmix. VASP then calculated the cells in r²SCAN+rVV10 at one k-point, without spin. A cell counts as relaxed if no force is over 0.15 eV/Å. A learned potential proposes how the ions follow a strain or a field, and directions in which it slides are pinned. That can leave one cell's modulus a fifth too high. The moduli are Voigt's averages, an upper bound. Neighbours are counted within 0.4 Å of the sum of their covalent radii but not across four-membered rings, and their means are over the atoms other than hydrogen. The mean bond length averages each kind of bond's median, and leaves out bonds to hydrogen. The formation energy is from the elements' crystals and molecules, whose runs had their own cutoff and k-meshes, with no correction. The electrons' responses are plain r²SCAN's. The spectrum is of independent electrons on a finer mesh, with the empty bands raised by HSE06's shift. The index is at 633 nm, from ε∞ in a finite field, with that spectrum's dispersion. A defect's absorption can pull a cell's index below √ε∞.", "check_against_measurements": {"summary": "Against measurements on deposited films, at their measured densities, this method's mean error, and its root-mean-square error in a change, were: Young's modulus 15% high and 31% (9 cases, and 4 with no value); index 31% high and 76% (10 cases, and 7 with no value); dielectric constant κ 4% low and 23% (13 cases, and 1 with no value). Over amorphous materials of all sorts, they were 1% high and 2% for 50 bond lengths, and 1% high and 13% for 53 coordination numbers. The index did no better than predicting no change. No formation energy or thermal conductivity was compared.", "properties": {"Young's modulus": {"bar": "missed, with an error in a change of 31%, against a bar of 22% and 143% for predicting no change", "least_change_taken_as_resolved": "37%"}, "dielectric constant κ": {"bar": "missed, with an error in a change of 23%, against a bar of 15% and 40% for predicting no change", "least_change_taken_as_resolved": "27%"}, "mean bond length": {"bar": "missed, with an error in a change of 2.7% among films, against a bar of 2% and 22% for predicting no change", "least_change_taken_as_resolved": "4%"}, "mean coordination number": {"bar": "missed, with an error in a change of 13% (15% among films), against a bar of 10% and 69% for predicting no change", "least_change_taken_as_resolved": "17%"}}, "failed": {"refractive index": "an error in a change of 76%, against a bar of 3.5% and 18% for predicting no change"}}, "atoms_in_the_cell": {"B": 46, "Si": 54}, "density_g_per_cm3": 2.244, "youngs_modulus_gpa": 137.136, "mean_coordination": 4.6, "mean_bond_length_angstrom": 2.086, "formation_energy_ev_per_atom": 0.326, "pressure_gpa": -4.649, "bulk_modulus_gpa": 85.494, "shear_modulus_gpa": 55.626, "hse06_gap_between_levels_at_gamma_ev": 0.191, "failures": ["It gave no response to a field. Its gap in r²SCAN is under 0.25 eV, which is too narrow for a finite field."], "structure_from_the_learned_potential": {"cubic_cell_side_angstrom": 11.422, "positions_angstrom": {"B": [[6.871, 6.868, 1.449], [1.062, 9.561, 1.954], [9.491, 8.45, 1.605], [2.81, 9.239, 2.126], [3.041, 6.402, 1.107], [8.545, 9.765, 2.367], [2.964, 6.504, 5.995], [10.456, 10.168, 10.294], [1.326, 6.001, 0.898], [3.956, 4.922, 1.323], [2.239, 10.908, 2.011], [3.529, 10.45, 3.139], [0.359, 2.782, 2.009], [4.626, 6.815, 6.007], [6.807, 9.465, 2.568], [9.578, 7.042, 2.689], [2.273, 0.037, 3.674], [8.414, 7.476, 4.016], [7.984, 9.223, 3.979], [2.143, 10.424, 7.11], [10.563, 3.856, 1.5], [5.003, 8.394, 6.714], [11.272, 4.66, 5.801], [6.683, 7.715, 3.165], [5.926, 8.281, 1.603], [3.575, 5.898, 2.751], [3.082, 8.954, 3.922], [0.764, 11.055, 2.956], [0.421, 4.775, 4.301], [10.569, 4.523, 7.176], [1.684, 8.261, 3.03], [4.627, 1.977, 5.34], [10.834, 8.301, 7.593], [2.518, 4.935, 0.166], [7.881, 6.395, 2.775], [3.805, 8.049, 5.241], [10.931, 3.898, 3.129], [9.398, 3.866, 0.29], [8.624, 6.912, 1.211], [9.589, 8.712, 3.356], [5.1, 0.365, 5.75], [3.543, 4.111, 2.877], [10.062, 9.417, 8.817], [1.732, 0.641, 10.14], [8.106, 9.956, 5.592], [1.891, 6.688, 2.449]], "Si": [[5.139, 3.358, 3.798], [2.22, 5.65, 4.318], [4.975, 6.965, 3.912], [6.983, 8.792, 6.855], [2.15, 10.227, 9.176], [4.559, 7.673, 8.625], [3.978, 8.237, 0.85], [0.622, 9.344, 6.26], [7.379, 3.454, 0.7], [11.088, 9.046, 0.505], [8.079, 6.869, 5.919], [0.14, 6.957, 11.01], [10.784, 1.022, 6.88], [5.971, 5.857, 9.604], [9.78, 10.203, 6.862], [9.574, 2.916, 6.19], [9.8, 2.471, 10.316], [1.615, 3.227, 3.593], [1.781, 2.269, 8.915], [6.134, 5.448, 5.843], [11.271, 5.863, 2.574], [9.466, 5.827, 11.162], [4.154, 9.474, 10.26], [5.871, 5.311, 0.591], [7.706, 8.796, 0.621], [7.061, 0.158, 5.892], [11.25, 0.558, 10.829], [2.733, 0.807, 0.477], [9.779, 6.438, 7.429], [6.043, 2.108, 10.569], [3.925, 10.091, 6.234], [8.877, 0.139, 1.548], [1.694, 0.961, 6.878], [2.767, 4.47, 9.55], [2.545, 6.451, 8.025], [0.916, 8.033, 8.992], [8.104, 8.856, 9.032], [7.91, 1.413, 9.389], [4.989, 3.745, 9.083], [7.59, 2.064, 7.114], [6.006, 1.112, 3.852], [11.011, 3.005, 8.416], [2.357, 3.174, 1.22], [9.129, 3.289, 3.902], [5.549, 3.268, 6.768], [4.956, 0.132, 0.074], [2.669, 1.59, 4.863], [8.578, 10.879, 10.599], [8.256, 6.507, 9.3], [5.338, 10.86, 2.4], [0.103, 9.348, 3.893], [11.148, 0.886, 1.821], [7.228, 4.718, 3.777], [7.798, 1.968, 2.524]]}}, "structure_relaxed_by_dft": {"cubic_cell_side_angstrom": 11.422, "positions_angstrom": {"B": [[6.854, 6.883, 1.343], [1.068, 9.548, 1.957], [9.481, 8.482, 1.516], [2.832, 9.222, 2.145], [3.049, 6.398, 1.087], [8.561, 9.805, 2.296], [2.959, 6.501, 6.004], [10.471, 10.177, 10.283], [1.336, 6.025, 0.894], [3.963, 4.901, 1.32], [2.228, 10.907, 2.035], [3.561, 10.451, 3.124], [0.4, 2.796, 2.038], [4.659, 6.785, 5.929], [6.769, 9.506, 2.503], [9.572, 7.066, 2.613], [2.256, 0.005, 3.692], [8.351, 7.514, 3.947], [8.012, 9.283, 3.93], [2.154, 10.379, 7.089], [10.579, 3.852, 1.551], [4.987, 8.343, 6.705], [11.322, 4.706, 5.86], [6.685, 7.765, 3.113], [5.933, 8.284, 1.57], [3.562, 5.917, 2.739], [3.086, 8.951, 3.923], [0.759, 11.016, 2.999], [0.432, 4.841, 4.336], [10.635, 4.461, 7.24], [1.68, 8.271, 3.038], [4.571, 1.914, 5.36], [10.767, 8.286, 7.652], [2.546, 4.943, 0.159], [7.895, 6.415, 2.698], [3.759, 8.012, 5.271], [10.988, 3.951, 3.159], [9.368, 3.848, 0.4], [8.631, 6.884, 1.152], [9.582, 8.734, 3.296], [5.104, 0.298, 5.733], [3.527, 4.131, 2.925], [9.998, 9.369, 8.89], [1.678, 0.568, 10.145], [8.124, 9.934, 5.623], [1.89, 6.679, 2.452]], "Si": [[5.101, 3.387, 3.939], [2.296, 5.612, 4.339], [4.921, 7.067, 3.834], [6.991, 8.74, 6.891], [2.148, 10.162, 9.177], [4.539, 7.682, 8.628], [3.985, 8.23, 0.85], [0.61, 9.26, 6.288], [7.341, 3.452, 0.78], [11.146, 9.046, 0.474], [8.076, 6.82, 5.833], [0.115, 6.903, 10.973], [10.801, 0.991, 6.903], [5.926, 5.819, 9.555], [9.808, 10.168, 6.84], [9.622, 2.927, 6.192], [9.761, 2.536, 10.391], [1.627, 3.244, 3.625], [1.803, 2.19, 8.902], [6.101, 5.409, 5.747], [11.264, 5.895, 2.575], [9.45, 5.759, 11.125], [4.156, 9.464, 10.262], [5.857, 5.305, 0.542], [7.689, 8.698, 0.467], [7.042, 0.115, 5.984], [11.324, 0.628, 11.039], [2.707, 0.8, 0.492], [9.757, 6.379, 7.364], [6.005, 2.131, 10.611], [3.866, 10.053, 6.062], [8.914, 0.253, 1.653], [1.718, 0.929, 6.889], [2.727, 4.497, 9.536], [2.52, 6.447, 8.004], [0.922, 8.023, 9.006], [8.084, 8.638, 9.23], [7.845, 1.611, 9.293], [4.929, 3.7, 9.045], [7.607, 2.125, 7.026], [6.008, 1.1, 3.925], [11.01, 2.951, 8.497], [2.302, 3.182, 1.208], [9.188, 3.344, 3.926], [5.534, 3.252, 6.737], [4.919, 0.134, 0.049], [2.618, 1.568, 4.87], [8.948, 0.126, 10.662], [8.245, 6.274, 9.225], [5.347, 10.934, 2.389], [0.092, 9.299, 3.908], [11.156, 0.91, 1.965], [7.295, 4.712, 3.655], [7.78, 2.011, 2.641]]}}, "run_times": ["melt and quenches on learned NEPs in LAMMPS, and an anneal on PET-MAD-S 1.6, 6 runs (100 atoms): 3,586 to 6,724 s each on 4 vCPUs (AMD EPYC).", "r²SCAN+rVV10 relaxation in VASP, 6 runs (100 atoms): 343 to 515 s each on 16 vCPUs (AMD EPYC).", "r²SCAN response to a field in VASP (100 atoms): 921 s on 16 vCPUs (Intel Xeon).", "r²SCAN+rVV10 force constants in VASP (100 atoms): 407 s on 16 vCPUs (AMD EPYC).", "r²SCAN+rVV10 elastic constants in VASP, 6 runs (100 atoms): 616 to 1,204 s each on 16 vCPUs (AMD EPYC).", "HSE06 levels in VASP, 4 runs (100 atoms): 63 to 95 s each on 16 vCPUs (AMD EPYC, Intel Xeon).", "r²SCAN optical spectrum in VASP, 4 runs (100 atoms): 217 to 325 s each on 16 vCPUs (AMD EPYC, Intel Xeon).", "r²SCAN response to a field in VASP, with no result, 3 runs: 38 to 53 s each on 16 vCPUs (AMD EPYC, Intel Xeon)."]}